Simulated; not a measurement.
{"formula": "MnPd4Ag", "space_group": "C2/m", "property": "Bader charges", "method": {"name": "r²SCAN, with Bader's analysis of the density", "program": "our DFT code", "known_error": "In our tests on over 100 crystals, our DFT code's and VASP's mean charges of an element differed by 0.01 e in the median, and by about 0.3 e at most, in perchlorates, where our DFT code's match a calculation with all the electrons."}, "notes": ["Sites are numbered by element in the order of the structure's list, and are given only where an element's atoms differ by 0.05 e or more.", "A Bader charge is not an oxidation state: in a salt it's usually smaller, and in an alloy it also counts how the atoms share the space.", "Our own script averages the atoms' charges, and gives any maximum of the density on a bond between two like atoms of a non-metal or metalloid to those atoms.", "Electrons between the atoms, as in an electride, count as an atom's unless the density has a maximum there.", "The remaining notes are on the crystal's structure and ground state.", "r²SCAN can give a metal moments that are too large, or that the real one lacks, and can choose the wrong order."], "caution": "The crystal's structure or ground state is in some doubt; see the notes after the results.", "values": {"mean_charges_e": {"Mn": 0.96, "Pd": -0.24, "Ag": 0.0}, "charges_of_unlike_sites_e": {"Pd1": -0.22, "Pd2": -0.13, "Pd3": -0.31}, "mean_basin_volumes_Å3": {"Mn": 11.2, "Pd": 16.2, "Ag": 15.6}}, "structure": {"cell": {"a": 9.502, "b": 5.671, "c": 6.979, "beta": 102.7}, "sites": [["Mn", "4i", 0.1293, 0, 0.3281], ["Pd", "4g", 0, 0.2459, 0], ["Pd", "4i", 0.2501, 0, 0.0045], ["Pd", "8j", 0.1189, 0.2458, 0.6649], ["Ag", "4i", 0.3695, 0, 0.6673]], "relaxed_in": "r²SCAN", "starting_structure": "a calculated one from the Alexandria database"}, "ground_state": {"method": "r²SCAN", "program": "our DFT code", "energy_above_hull_meV_per_atom": 40, "magnetic_order": "antiferromagnetic", "kind_of_order_is_decided_in_this_method": false}, "notes_on_the_results": {"notes": ["The remaining notes are on the crystal's structure and ground state.", "The magnetic order is undecided, since the lowest states are too close to rank with confidence."]}, "run_times": {"this_property": ["Our DFT code, r²SCAN single point with Bader charges (24 atoms, 288 k-points, spin-polarised): 10 min on 16 vCPUs (Intel Xeon)."]}}